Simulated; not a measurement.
{"formula": "Tl2UI4Br2", "space_group": "C2/m", "property": "band gap", "method": {"name": "HSE06, without phonons or spin–orbit coupling", "program": "dft", "known_error": "We have no test on such magnets, and in our tests on four magnetic dioxides of actinides HSE06 missed the measured gap by 0.3 eV on average."}, "notes": ["Spin–orbit coupling, which is left out, may narrow this gap.", "In our tests on 202 insulators with thallium, it took 0.15 eV off the gap in the median, and up to 1.0.", "Coordinates of k are in the reciprocal axes of the conventional cell.", "The remaining notes are on the crystal's structure and ground state.", "The ground state's moments on uranium are the spins alone, without the orbital moments that spin–orbit coupling brings. The real moments on uranium, and their order, may be quite different, or they may vanish.", "r²SCAN+U can choose the wrong magnetic order, or give one to a crystal that really has none."], "caution": "The crystal's structure or ground state is in some doubt; see the notes after the results.", "structure": {"cell": {"a": 13.484, "b": 8.315, "c": 8.302, "beta": 125.2}, "sites": [["Tl", "4i", 0.2346, 0, 0.7128], ["U", "2a", 0, 0, 0], ["I", "8j", 0.0527, 0.2535, 0.3044], ["Br", "4i", 0.2406, 0, 0.1403]], "relaxed_in": "r²SCAN+U (U = 1 eV on uranium)", "starting_structure": "a calculated one from the Alexandria database"}, "values": {"band_gap_eV": 2.52, "gap_type": "direct", "valence_top_at": "zone-boundary point k = (1, 0, −0.5)", "conduction_bottom_at": "zone-boundary point k = (1, 0, −0.5)", "least_direct_gap_eV": 2.52, "band_gap_with_spin_orbit_eV": null, "sizes_of_the_largest_moments_within_atomic_spheres_μB": {"U": 1.95}}, "ground_state": {"method": "r²SCAN+U", "program": "dft", "energy_above_hull_meV_per_atom": 20, "band_gap_eV": 1.51, "band_gap_with_spin_orbit_eV": 1.35, "magnetic_order": "ferromagnetic", "kind_of_order_is_decided_in_this_method": false}, "notes_on_the_results": {"notes": ["Both edges belong to the majority spin.", "The conduction bands are as low at the zone-boundary point k = (1, 0, 0), to within 0.01 eV.", "HSE06 with spin–orbit coupling isn't set up here for magnets. The change that the coupling makes in r²SCAN+U would leave a gap of 2.36 eV, but what it does to this partly filled shell there needn't hold in HSE06.", "The remaining notes are on the crystal's structure and ground state.", "The magnetic order is undecided, since the lowest states are too close to rank with confidence. The spins lie 7.9 Å or more apart and hardly couple, so they would be paramagnetic at all but the lowest temperatures.", "The gap depends on the order: in r²SCAN+U and on the same k-points, another state, with opposed spins and no net moment, has a gap that is 0.12 eV wider."]}, "run_times": {"this_property": ["HSE06 single point with band energies, 2 runs (9 atoms, 3×3×3 k-mesh, bands at 6 k-points, spin-polarised): 8.5 to 27 min each on 16 vCPUs.", "PBEsol+U single point, 2 runs (9 atoms, 9 k-points, spin-polarised): 18 s to 2.4 min each on 4 vCPUs (Intel Xeon).", "PBEsol+U search for the lowest filling of the orbitals (9 atoms, 9 k-points, spin-polarised, light settings): 5.9 min on 4 vCPUs (Intel Xeon).", "Together these used 10 vCPU-hours."]}}